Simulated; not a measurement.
{"series": "Responses to fields and strains: Fluorite oxides with 2 N on anion sites and 1 anion vacancy, in a cell of 32 formula units, as a (001) film at -2% strain", "what_changes": "the host", "about": "These values are gathered from the members' own records, and the series may have further members that aren't given here. A pair of members is compared in the methods that have both. The methods disagree on it if two put it in opposite orders, each by more than any stated margin, and it's otherwise too close to tell if one is within that margin. Signs are counted likewise. A percentage is null where the mean size is within the margin. Agreement between methods doesn't show that they're right.", "quantities": [{"quantity": "the polar phase's static permittivity normal to the film", "methods_and_checks": ["DFT, for one domain at 0 K, from structures that the learned potential PET-MAD proposed. Each functional has its own relaxations. Against measurements, the static permittivity of stress-free cells in r²SCAN+rVV10 had errors of −31 to +145% (8 values) in HfO2 and its alloys and −11 to +27% (6 values) in ZrO2 and its alloys."], "members": [{"member": "Hf0.5Zr0.5O2", "r²SCAN+rVV10": 23.4, "r²SCAN": 23.8, "PBEsol": 24.2, "LDA": 23.1}, {"member": "HfO2", "r²SCAN+rVV10": 20.9, "r²SCAN": 21.3, "PBEsol": 21.8, "LDA": 20.8}, {"member": "ZrO2", "r²SCAN+rVV10": 26.7, "r²SCAN": 27.2, "PBEsol": 27.5, "LDA": 26.4}], "agreement": {"margin": 0.3, "all methods": {"on_each_member's_sign": {"agree": 3, "disagree": 0}, "on_each_pair's_order": {"agree": 3, "disagree": 0}}, "r²SCAN against r²SCAN+rVV10": {"on_each_member's_sign": {"agree": 3, "disagree": 0}, "on_each_pair's_order": {"agree": 3, "disagree": 0}, "mean_difference": 0.433, "mean_absolute_difference_as_percent_of_the_mean_size": 1.8, "mean_absolute_difference_in_changes_between_members_as_percent_of_their_mean_size": 1.7}, "PBEsol against r²SCAN+rVV10": {"on_each_member's_sign": {"agree": 3, "disagree": 0}, "on_each_pair's_order": {"agree": 3, "disagree": 0}, "mean_difference": 0.833, "mean_absolute_difference_as_percent_of_the_mean_size": 3.5, "mean_absolute_difference_in_changes_between_members_as_percent_of_their_mean_size": 1.7}, "LDA against r²SCAN+rVV10": {"on_each_member's_sign": {"agree": 3, "disagree": 0}, "on_each_pair's_order": {"agree": 3, "disagree": 0}, "mean_difference": -0.233, "mean_absolute_difference_as_percent_of_the_mean_size": 1.0, "mean_absolute_difference_in_changes_between_members_as_percent_of_their_mean_size": 3.4}}}, {"quantity": "the polar phase's e33, in C/m²", "methods_and_checks": ["DFT, for one domain at 0 K, from structures that the learned potential PET-MAD proposed. Each functional has its own relaxations. Signs are for an axis along the polarisation, as counted from the fluorite structure. This quantity wasn't checked against measurements in HfO2 or ZrO2."], "members": [{"member": "Hf0.5Zr0.5O2", "r²SCAN+rVV10": -0.56, "r²SCAN": -0.39, "PBEsol": -0.51, "LDA": -0.71}, {"member": "HfO2", "r²SCAN+rVV10": -0.54, "r²SCAN": -0.39, "PBEsol": -0.49, "LDA": -0.66}, {"member": "ZrO2", "r²SCAN+rVV10": -0.61, "r²SCAN": -0.4, "PBEsol": -0.55, "LDA": -0.81}], "agreement": {"margin": 0.015, "all methods": {"on_each_member's_sign": {"agree": 3, "disagree": 0}, "on_each_pair's_order": {"agree": 0, "disagree": 0, "too_close_to_tell": 3}}, "r²SCAN against r²SCAN+rVV10": {"on_each_member's_sign": {"agree": 3, "disagree": 0}, "on_each_pair's_order": {"agree": 0, "disagree": 0, "too_close_to_tell": 3}, "mean_difference": 0.177, "mean_absolute_difference_as_percent_of_the_mean_size": 31.0, "mean_absolute_difference_in_changes_between_members_as_percent_of_their_mean_size": 85.7}, "PBEsol against r²SCAN+rVV10": {"on_each_member's_sign": {"agree": 3, "disagree": 0}, "on_each_pair's_order": {"agree": 3, "disagree": 0}, "mean_difference": 0.0533, "mean_absolute_difference_as_percent_of_the_mean_size": 9.4, "mean_absolute_difference_in_changes_between_members_as_percent_of_their_mean_size": 14.3}, "LDA against r²SCAN+rVV10": {"on_each_member's_sign": {"agree": 3, "disagree": 0}, "on_each_pair's_order": {"agree": 3, "disagree": 0}, "mean_difference": -0.157, "mean_absolute_difference_as_percent_of_the_mean_size": 27.5, "mean_absolute_difference_in_changes_between_members_as_percent_of_their_mean_size": 114.3}}}, {"quantity": "the polar phase's d33 with its plane clamped, in pm/V", "methods_and_checks": ["DFT, for one domain at 0 K, from structures that the learned potential PET-MAD proposed. Each functional has its own relaxations. Signs are for an axis along the polarisation, as counted from the fluorite structure. This quantity wasn't checked against measurements in HfO2 or ZrO2."], "members": [{"member": "Hf0.5Zr0.5O2", "r²SCAN+rVV10": -1.3, "r²SCAN": -0.89, "PBEsol": -1.22, "LDA": -1.63}, {"member": "HfO2", "r²SCAN+rVV10": -1.21, "r²SCAN": -0.87, "PBEsol": -1.15, "LDA": -1.46}, {"member": "ZrO2", "r²SCAN+rVV10": -1.46, "r²SCAN": -0.96, "PBEsol": -1.37, "LDA": -1.91}], "agreement": {"margin": 0.05, "all methods": {"on_each_member's_sign": {"agree": 3, "disagree": 0}, "on_each_pair's_order": {"agree": 2, "disagree": 0, "too_close_to_tell": 1}}, "r²SCAN against r²SCAN+rVV10": {"on_each_member's_sign": {"agree": 3, "disagree": 0}, "on_each_pair's_order": {"agree": 2, "disagree": 0, "too_close_to_tell": 1}, "mean_difference": 0.417, "mean_absolute_difference_as_percent_of_the_mean_size": 31.5, "mean_absolute_difference_in_changes_between_members_as_percent_of_their_mean_size": 64.0}, "PBEsol against r²SCAN+rVV10": {"on_each_member's_sign": {"agree": 3, "disagree": 0}, "on_each_pair's_order": {"agree": 3, "disagree": 0}, "mean_difference": 0.0767, "mean_absolute_difference_as_percent_of_the_mean_size": 5.8, "mean_absolute_difference_in_changes_between_members_as_percent_of_their_mean_size": 12.0}, "LDA against r²SCAN+rVV10": {"on_each_member's_sign": {"agree": 3, "disagree": 0}, "on_each_pair's_order": {"agree": 3, "disagree": 0}, "mean_difference": -0.343, "mean_absolute_difference_as_percent_of_the_mean_size": 25.9, "mean_absolute_difference_in_changes_between_members_as_percent_of_their_mean_size": 80.0}}}, {"quantity": "the monoclinic phase's static permittivity normal to the film, with its long axis (when stress-free) along the film's normal and its twofold axis in the film's plane", "methods_and_checks": ["DFT, for one domain at 0 K, from structures that the learned potential PET-MAD proposed. Each functional has its own relaxations. Against measurements, the static permittivity of stress-free cells in r²SCAN+rVV10 had errors of −31 to +145% (8 values) in HfO2 and its alloys and −11 to +27% (6 values) in ZrO2 and its alloys."], "members": [{"member": "Hf0.5Zr0.5O2", "r²SCAN+rVV10": 15.5, "r²SCAN": 15.8, "PBEsol": 16.1, "LDA": 15.4}, {"member": "HfO2", "r²SCAN+rVV10": 14.7, "r²SCAN": 15.0, "PBEsol": 15.3, "LDA": 14.6}, {"member": "ZrO2", "r²SCAN+rVV10": 16.4, "r²SCAN": 16.7, "PBEsol": 16.9, "LDA": 16.1}], "agreement": {"margin": 0.2, "all methods": {"on_each_member's_sign": {"agree": 3, "disagree": 0}, "on_each_pair's_order": {"agree": 3, "disagree": 0}}, "r²SCAN against r²SCAN+rVV10": {"on_each_member's_sign": {"agree": 3, "disagree": 0}, "on_each_pair's_order": {"agree": 3, "disagree": 0}, "mean_difference": 0.3, "mean_absolute_difference_as_percent_of_the_mean_size": 1.9, "mean_absolute_difference_in_changes_between_members_as_percent_of_their_mean_size": 0.0}, "PBEsol against r²SCAN+rVV10": {"on_each_member's_sign": {"agree": 3, "disagree": 0}, "on_each_pair's_order": {"agree": 3, "disagree": 0}, "mean_difference": 0.567, "mean_absolute_difference_as_percent_of_the_mean_size": 3.6, "mean_absolute_difference_in_changes_between_members_as_percent_of_their_mean_size": 5.9}, "LDA against r²SCAN+rVV10": {"on_each_member's_sign": {"agree": 3, "disagree": 0}, "on_each_pair's_order": {"agree": 3, "disagree": 0}, "mean_difference": -0.167, "mean_absolute_difference_as_percent_of_the_mean_size": 1.1, "mean_absolute_difference_in_changes_between_members_as_percent_of_their_mean_size": 11.8}}}, {"quantity": "the tetragonal phase's static permittivity normal to the film, with its fourfold axis along the film's normal", "methods_and_checks": ["DFT, for one domain at 0 K, from structures that the learned potential PET-MAD proposed. Each functional has its own relaxations. Against measurements, the static permittivity of stress-free cells in r²SCAN+rVV10 had errors of −31 to +145% (8 values) in HfO2 and its alloys and −11 to +27% (6 values) in ZrO2 and its alloys."], "members": [{"member": "HfO2", "note": "In every method the tetragonal cell has distorted with the cell's own period, and only 50 to 57% of the Hf and Zr that could have eight bonds keep them. That can halve its permittivity.", "r²SCAN+rVV10": 19.1, "r²SCAN": 19.2, "PBEsol": 20.5, "LDA": 20.6}, {"member": "ZrO2", "r²SCAN+rVV10": 19.4, "r²SCAN": 19.4, "PBEsol": 20.9, "LDA": 21.4}], "agreement": {"margin": 0.2, "all methods": {"on_each_member's_sign": {"agree": 2, "disagree": 0}, "on_each_pair's_order": {"agree": 0, "disagree": 0, "too_close_to_tell": 1}}, "r²SCAN against r²SCAN+rVV10": {"on_each_member's_sign": {"agree": 2, "disagree": 0}, "on_each_pair's_order": {"agree": 0, "disagree": 0, "too_close_to_tell": 1}, "mean_difference": 0.05, "mean_absolute_difference_as_percent_of_the_mean_size": 0.3, "mean_absolute_difference_in_changes_between_members_as_percent_of_their_mean_size": 33.3}, "PBEsol against r²SCAN+rVV10": {"on_each_member's_sign": {"agree": 2, "disagree": 0}, "on_each_pair's_order": {"agree": 1, "disagree": 0}, "mean_difference": 1.45, "mean_absolute_difference_as_percent_of_the_mean_size": 7.5, "mean_absolute_difference_in_changes_between_members_as_percent_of_their_mean_size": 33.3}, "LDA against r²SCAN+rVV10": {"on_each_member's_sign": {"agree": 2, "disagree": 0}, "on_each_pair's_order": {"agree": 1, "disagree": 0}, "mean_difference": 1.75, "mean_absolute_difference_as_percent_of_the_mean_size": 9.1, "mean_absolute_difference_in_changes_between_members_as_percent_of_their_mean_size": 166.7}}}]}